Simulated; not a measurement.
{"formula": "C12H16ClN3O2S", "space_group": "P-1", "property": "Bader charges", "method": {"name": "r²SCAN+rVV10, with Bader's analysis of the density", "program": "our DFT code", "known_error": "In our tests on over 100 crystals, our DFT code's and VASP's mean charges of an element differed by 0.01 e in the median, and by about 0.3 e at most, in perchlorates, where our DFT code's match a calculation with all the electrons."}, "notes": ["Sites are numbered by element in the order of the structure's list, and are given only where an element's atoms differ by 0.05 e or more.", "A Bader charge is not an oxidation state: in a salt it's usually smaller, and in an alloy it also counts how the atoms share the space.", "Our own script averages the atoms' charges, and gives any maximum of the density on a bond between two like atoms of a non-metal or metalloid to those atoms.", "The remaining notes are on the crystal's structure and ground state.", "In a crystal of molecules, the gap in r²SCAN+rVV10 was typically 35 to 45% narrower than by G₀W₀ in our tests."], "structure": {"cell": {"a": 6.827, "b": 7.334, "c": 14.477, "alpha": 94.85, "beta": 91.39, "gamma": 114.36}, "sites": [["C", "2i", 0.0148, 0.0204, 0.2777], ["C", "2i", 0.0464, 0.9332, 0.6356], ["C", "2i", 0.0856, 0.915, 0.1227], ["C", "2i", 0.1102, 0.2997, 0.0143], ["C", "2i", 0.1141, 0.1913, 0.4306], ["C", "2i", 0.1928, 0.5682, 0.2496], ["C", "2i", 0.2328, 0.0944, 0.256], ["C", "2i", 0.2668, 0.5267, 0.1554], ["C", "2i", 0.2959, 0.7571, 0.4092], ["C", "2i", 0.3304, 0.2677, 0.4107], ["C", "2i", 0.3769, 0.7136, 0.3165], ["C", "2i", 0.3895, 0.2209, 0.3241], ["H", "2i", 0.0695, 0.6328, 0.8905], ["H", "2i", 0.0715, 0.2296, 0.4988], ["H", "2i", 0.0728, 0.6301, 0.2408], ["H", "2i", 0.1115, 0.4262, 0.28], ["H", "2i", 0.2141, 0.9914, 0.62], ["H", "2i", 0.1841, 0.8268, 0.3993], ["H", "2i", 0.2238, 0.8405, 0.0091], ["H", "2i", 0.2107, 0.6183, 0.4414], ["H", "2i", 0.3488, 0.6676, 0.1239], ["H", "2i", 0.3838, 0.4613, 0.162], ["H", "2i", 0.4273, 0.8592, 0.4581], ["H", "2i", 0.455, 0.3629, 0.4627], ["H", "2i", 0.4537, 0.6798, 0.9636], ["H", "2i", 0.4601, 0.8541, 0.285], ["H", "2i", 0.4858, 0.8379, 0.8958], ["H", "2i", 0.4952, 0.6505, 0.3269], ["O", "2i", 0.2866, 0.3255, 0.9846], ["O", "2i", 0.38, 0.7532, 0.9363], ["N", "2i", 0.083, 0.3871, 0.0952], ["N", "2i", 0.0803, 0.8282, 0.0358], ["N", "2i", 0.2688, 0.0324, 0.1685], ["S", "2i", 0.1489, 0.1279, 0.8185], ["Cl", "2i", 0.3411, 0.6786, 0.6995]], "relaxed_in": "r²SCAN+rVV10", "starting_structure": "a measured one from the Crystallography Open Database"}, "values": {"mean_charges_e": {"C": 0.32, "H": 0.16, "O": -1.25, "N": -1.32, "S": 0.33, "Cl": -0.24}, "charges_of_unlike_sites_e": {"C1": -0.23, "C2": 0.0, "C3": 1.07, "C4": 2.0, "C5": -0.02, "C6": 0.03, "C7": 0.52, "C8": 0.38, "C9": -0.02, "C10": 0.01, "C11": 0.03, "C12": 0.06, "H1": 0.49, "H2": 0.06, "H3": 0.0, "H4": 0.01, "H5": 0.07, "H6": 0.01, "H7": 0.53, "H8": 0.0, "H9": 0.03, "H10": 0.05, "H11": 0.0, "H12": 0.06, "H13": 0.63, "H14": 0.0, "H15": 0.62, "H16": -0.01, "N1": -1.3, "N2": -1.36, "N3": -1.29}, "mean_basin_volumes_Å3": {"C": 8.6, "H": 5.5, "O": 17.5, "N": 13.6, "S": 25.6, "Cl": 31.0}}, "ground_state": {"method": "r²SCAN+rVV10", "program": "our DFT code", "energy_above_hull_meV_per_atom": 173, "magnetic_order": "none"}, "notes_on_the_results": {"notes": ["The remaining notes are on the crystal's structure and ground state.", "Its volume ends 8% smaller than in the measured structure from which it began. The calculation leaves out thermal and zero-point expansion."]}, "run_times": {"this_property": ["Our DFT code, r²SCAN+rVV10 single point with Bader charges (70 atoms, 72 k-points): 51 s on 16 vCPUs (AMD EPYC)."]}}